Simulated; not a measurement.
{"formula": "K3Ca2TcO6", "space_group": "C2/m", "property": "effective masses", "method": {"name": "r²SCAN without spin–orbit coupling or phonons, as the bare bands' conductivity masses, averaged over each edge's carriers at 300 K", "program": "The DFT code and BoltzTraP2 26.3.1"}, "notes": ["A carrier's mass is the harmonic mean over directions.", "The distance to the next band is the least at one k-point, among the states within 0.1 eV of the edge.", "The moments are held in their order, which a real crystal may have lost at 300 K. Another order, even of nearly the same energy, can halve or double a heavy mass.", "Values are capped at 50 mₑ. A heavier mass is only rough, and the interpolation's noise can make it far too light.", "The remaining notes are on the crystal's structure and ground state.", "r²SCAN can choose the wrong magnetic order, or give one to a crystal that really has none."], "caution": "Some of these results are doubtful; see the notes after them.", "values": {"electron_mass_mₑ": "over 50", "electron_masses_by_direction_mₑ": {"along b": 40, "at 10° from the normal to the bc plane": 43, "at 10° from c": "over 50"}, "electron_density_of_states_mass_mₑ": 21, "effective_density_of_conduction_states_at_300_K_per_cm3": 2.5e+21, "distance_to_the_next_conduction_band_of_its_spin_eV": 0.76, "hole_mass_mₑ": 7.3, "hole_masses_by_direction_mₑ": {"along a": 2.7, "along b": 31, "normal to the ab plane": "over 50"}, "hole_density_of_states_mass_mₑ": 9.5, "effective_density_of_valence_states_at_300_K_per_cm3": 7.3e+20, "distance_to_the_next_valence_band_of_its_spin_eV": 0.04}, "structure": {"cell": {"a": 5.82, "b": 9.963, "c": 6.378, "beta": 108}, "sites": [["K", "2a", 0, 0, 0], ["K", "4g", 0, 0.3322, 0], ["Ca", "4h", 0, 0.1647, 0.5], ["Tc", "2d", 0, 0.5, 0.5], ["O", "4i", 0.2668, 0, 0.6889], ["O", "8j", 0.2034, 0.3575, 0.6821]], "relaxed_in": "r²SCAN", "starting_structure": "a calculated one from the Alexandria database"}, "ground_state": {"method": "r²SCAN", "program": "dft", "energy_above_hull_meV_per_atom": 11, "magnetic_order": "antiferromagnetic", "kind_of_order_is_decided_in_this_method": false}, "notes_on_the_results": {"notes": ["Electrons: 39.9 mₑ along b, 42.8 at 10° from the normal to the bc plane and 130 at 10° from c, with a harmonic mean of 54. Their density-of-states mass, with all bands and valleys, is 21.3 mₑ. At the edge's own wavevector, the next band of its spin lies 0.78 eV higher. Among the states within 0.1 eV of the edge, that vertical distance falls to about 0.76 eV.", "Holes: 2.67 mₑ along a, 31.0 along b and 400 normal to the ab plane, with a harmonic mean of 7.32. Their density-of-states mass, with all bands and valleys, is 9.45 mₑ. At the edge's own wavevector, the next band of its spin lies 0.26 eV lower. Among the states within 0.1 eV of the edge, that vertical distance falls to about 0.04 eV.", "The gap of these bands, 0.42 eV, is well under HSE06's, 1.77, but HSE06 can overstate the gaps of such compounds, so either may be the nearer.", "The real crystal may be a metal, without these band edges.", "The magnetic cell is twice as large as the crystal's primitive cell. That folds the bands, so the next band can be the same one, brought from another wavevector.", "The remaining notes are on the crystal's structure and ground state.", "The magnetic order is undecided, since the lowest states are too close to rank with confidence.", "The gap depends on the order: in r²SCAN and on the same k-points, another state, with a net moment of 2.0 μB per formula unit, has a gap that is 0.16 eV narrower.", "Without a U, the gap in r²SCAN of a compound with moments on an open d shell can be several times too narrow."], "on_the_method": {"known_error": "We have no test on magnets or on bands as narrow as its electrons' and holes', whose masses depend strongly on the functional, and whose real carriers often hop as small polarons."}}, "run_times": {"this_property": ["r²SCAN single point with band energies, 5 runs (24 atoms, 120 k-points, spin-polarised): from 48 s (bands at 44 k-points) to 2.0 min (bands at 273 k-points) on 16 vCPUs (Intel Xeon), summing to 7.7 min.", "BoltzTraP2, band interpolation and Boltzmann transport (24 atoms, 6 bands, 393 irreducible k-points): 6 s on 4 vCPUs (AMD EPYC).", "Together these used 2.0 vCPU-hours."]}}